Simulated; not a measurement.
{"formula": "MoFe3Ni12", "space_group": "P4/mmm", "property": "relaxed structure and formation energy", "method": {"name": "r²SCAN", "program": "dft", "known_error": "On magnetic metals in our tests, it missed measured formation enthalpies by 0.08 eV per atom and volumes by 2% on average. Its competing phases and elements may have used any of our builds. Put on one zero, their energies agreed within 0.13 meV per atom in nine of ten, but about one magnetic run in fifty ended in another state."}, "notes": ["A learned potential took the relaxation's first steps, and DFT finished it. No distortion of lower symmetry was looked for, except any that an order of spins or orbitals brings, so the crystal may be unstable against one.", "The hull is built from a list of measured and predicted phases of these elements, in the same method. Most of those were relaxed by a learned potential and then loosely by DFT, which in a few left the potential's cell as it was.", "In our tests the cohesive energies of 22 transition metals missed by 0.4 eV per atom on average, and a compound carries its elements' errors in proportion.", "The states at the Fermi level are averaged over about 0.1 eV.", "A label such as Fe1 counts that element's sites, in the structure's order.", "The formation energy is relative to bcc Mo, ferromagnetic bcc Fe and ferromagnetic fcc Ni.", "Our list of phases has no other structure of this formula, so none was compared.", "r²SCAN puts the magnetic metals Cr, Fe and Co too low in energy beside many of their compounds, so one that has been made can seem unstable, most of all where that element is among its competing phases. In our tests, the formation energies of CoSb, Co₂P, Zr₂Co, HfCo₂, FeGe, FeSi and Cr₃Si lay about 0.1 to 0.2 eV per atom above measured ones, but those of Pt's alloys with Cr or Fe (CrPt₃, FePt, FePt₃ and Fe₃Pt) lay about as far below.", "r²SCAN can give a metal moments that are too large, or that the real one lacks, and can choose the wrong order."], "caution": "Some of these results are doubtful; see the notes after them.", "values": {"formation_energy_eV_per_atom": -0.077, "energy_above_hull_meV_per_atom": 34, "cohesive_energy_eV_per_atom": 4.79, "band_gap_eV": 0.0, "states_at_fermi_level_per_eV_per_atom": 0.69, "unenhanced_sommerfeld_coefficient_mJ_per_K2_per_mol_of_atoms": 1.62, "density_g_per_cm3": 9.09, "volume_Å3_per_atom": 11.05, "magnetic_order": "ferromagnetic", "kind_of_order_is_decided_in_this_method": false, "net_moment_μB_per_formula_unit": 16.53, "dimensions_of_bonding": 3, "is_polar": false, "nearest_neighbours_Å": {"Fe–Ni": 2.46, "Ni–Ni": 2.49, "Mo–Ni": 2.5}, "neighbours": {"Mo": "12 Ni (4 at 2.50 and 8 at 2.54 Å) [cuboctahedron]", "Fe1 and Fe2": "12 Ni at 2.46 to 2.52 Å [cuboctahedron]", "Ni1": "4 Mo at 2.50 Å and 8 Ni at 2.54 Å [cuboctahedron]", "Ni2, Ni3 and Ni5": "8 Ni at 2.49 to 2.50 Å and 4 Fe at 2.46 to 2.50 Å [cuboctahedron]", "Ni4": "8 Ni (2 at 2.49, 4 at 2.50 and 2 at 2.54 Å), 2 Fe at 2.52 Å and 2 Mo at 2.54 Å [cuboctahedron]"}, "shortest_distances_of_other_pairs_Å": {"Fe–Fe": 3.47, "Mo–Mo": 3.53, "Mo–Fe": 3.62}, "lowest_mixture_of_other_formulas": [{"formula": "FeNi3", "space_group": "Pm-3m", "share_of_atoms": 0.75, "formation_energy_eV_per_atom": -0.13, "structure_is_from": "the Materials Project"}, {"formula": "MoNi3", "space_group": "Pmmn", "share_of_atoms": 0.25, "formation_energy_eV_per_atom": -0.054, "structure_is_from": "the Materials Project"}], "energy_above_that_mixture_meV_per_atom": 34}, "structure": {"cell": {"a": 3.532, "c": 14.17}, "sites": [["Mo", "1a", 0, 0, 0], ["Fe", "1b", 0, 0, 0.5], ["Fe", "2g", 0, 0, 0.2553], ["Ni", "1c", 0.5, 0.5, 0], ["Ni", "1d", 0.5, 0.5, 0.5], ["Ni", "2h", 0.5, 0.5, 0.2523], ["Ni", "4i", 0, 0.5, 0.1285], ["Ni", "4i", 0, 0.5, 0.3766]], "relaxed_in": "r²SCAN", "before_relaxation": {"source": "a calculated one from the Alexandria database", "space_group": "P4/mmm", "cell": {"a": 3.57, "c": 14.243}, "sites": [["Mo", "1a", 0, 0, 0], ["Fe", "1b", 0, 0, 0.5], ["Fe", "2g", 0, 0, 0.2571], ["Ni", "1c", 0.5, 0.5, 0], ["Ni", "1d", 0.5, 0.5, 0.5], ["Ni", "2h", 0.5, 0.5, 0.2517], ["Ni", "4i", 0, 0.5, 0.1276], ["Ni", "4i", 0, 0.5, 0.3759]]}}, "notes_on_the_results": {"notes": ["The magnetic order is undecided, since the lowest states are too close to rank with confidence."]}, "run_times": {"relaxation_and_ground_state": ["The learned potential PET-OMat, first guess at the structure, which DFT may not use (16 atoms): 9 s on 4 vCPUs (AMD EPYC).", "r²SCAN single point, 8 runs (16 atoms): from 13 s (196 k-points, light settings) to 45 s (196 k-points, spin-polarised, light settings) on 4 vCPUs (Intel Xeon), summing to 4.0 min.", "r²SCAN single point, 15 runs (spin-polarised): from 30 s (32 atoms, 100 k-points, light settings) to 4.3 min (32 atoms, 128 k-points, light settings) on 16 vCPUs, summing to 18 min.", "r²SCAN relaxation, 2 runs (spin-polarised, 4 steps): 60 s (16 atoms, 256 k-points) and 67 s (32 atoms, 128 k-points) on 16 vCPUs (Intel Xeon).", "r²SCAN single point with band energies (16 atoms, 1,352 k-points, bands at 141 k-points, spin-polarised): 94 s on 16 vCPUs (Intel Xeon).", "Together these used 6.1 vCPU-hours."]}}